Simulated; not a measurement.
{"material": "amorphous Mg₀.₇B₀.₃O₀.₉₉N₀.₁₁ on GaN", "family": "amorphous insulators on GaN and silicon carbide", "design": {"channel": "GaN", "host": "Mg", "guest": "B", "share": 0.3, "nitrogen": 0.1}, "what": "one cell of amorphous Mg₀.₇B₀.₃O₀.₉₉N₀.₁₁", "formula": "Mg45B19N7O63", "method": "Quenched from the melt with the learned potential PET-MAD, which also gave the vibrations, and relaxed with its cell in r²SCAN (our DFT code). The gap with vibrations is from one snapshot, so its difference from the gap at rest is noisy. A gap is at Γ. It passes over one filled level for every 20 anions, and up to as many empty ones that are spread over fewer than ten atoms. The optical permittivity is from r²SCAN in VASP.", "check_against_measurements": {"summary": "Barriers for holes were compared with 18 photoemission values from three groups, mostly of simple oxides on GaN. A change of insulator within one group's values was 0.63 eV off, against 1.03 eV for predicting no change, but among the metal oxides alone it was hardly better than predicting no change. Barriers for electrons failed the same check (1.6 eV off, no better than no change), and oxynitrides, the interface's own dipole and the other properties are unchecked.", "properties": {"barrier for holes": {"bar": "missed, with an error in a change of 0.63 eV, where 0.5 was allowed and predicting no change gives 1.03", "least_change_taken_as_resolved": "0.65 eV"}}, "failed": {"barrier for electrons": "an error in a change of 1.63 eV, against a bar of 0.50 and 1.60 for predicting no change"}}, "known_limit": "Against 12 measured cases on GaN and SiC, ten of this method's conduction edges were within about 0.8 eV, as often high as low. MgO's was about 3 eV too low, and that of an oxide of Al and Ti 1.5 eV too high. So a change in the barrier for electrons between insulators was no better than predicting none.", "caveats": ["By our own rule, a cell is partly crystallised if its cations' strongest Bragg peak is over half a perfect crystal's. Glassy ones have 0.15 to 0.4 of it, and some lie between.", "The hybrid's gaps of these glasses can miss those of real films by about 2 eV either way. Silica's is 9.9 eV against a measured 8.9 (Afanas'ev and Stesmans, 2000), and MgO's barriers on GaN are 2.3 eV for holes and 0.1 for electrons, against a measured 1.2 and 2.8 (Supardan and colleagues, 2019)."], "quench_ps": 14.4, "partly_crystallised": false, "density_g_cm3": 2.483, "optical_permittivity_zz": 2.596, "gap_ev": {"r2scan": 3.453, "hse06": 4.397, "dielectric_dependent_pbe0": 6.283, "dielectric_dependent_pbe0_with_vibrations": 5.977}, "cations": {"B": {"anions_around": 3.0, "median_bond_angstrom": 1.388}, "Mg": {"anions_around": 4.556, "median_bond_angstrom": 2.029}}, "largest_force_left_ev_angstrom": 0.054, "structure_from_learned_potential": {"lattice_angstrom": [[11.713, 0.0, 0.0], [0.0, 11.713, 0.0], [0.0, 0.0, 11.713]], "sites_fractional": [["B", 0.9353, 0.7172, 0.7794], ["O", 0.8478, 0.5011, 0.8917], ["O", 0.1064, 0.028, 0.453], ["B", 0.2871, 0.5562, 0.2182], ["N", 0.6624, 0.3653, 0.8205], ["O", 0.1782, 0.6918, 0.0048], ["O", 0.3676, 0.3508, 0.7713], ["O", 0.0014, 0.9009, 0.6257], ["Mg", 0.1016, 0.4105, 0.3371], ["Mg", 0.9445, 0.7649, 0.5175], ["O", 0.7233, 0.4448, 0.3711], ["Mg", 0.7349, 0.0449, 0.2767], ["B", 0.0477, 0.5928, 0.4911], ["Mg", 0.0874, 0.3752, 0.8405], ["O", 0.9992, 0.8932, 0.0522], ["O", 0.7892, 0.9843, 0.0117], ["Mg", 0.6624, 0.722, 0.4022], ["B", 0.9326, 0.5204, 0.9693], ["O", 0.7123, 0.9008, 0.7498], ["Mg", 0.9216, 0.0819, 0.0894], ["Mg", 0.5341, 0.1928, 0.1338], ["O", 0.9406, 0.6124, 0.4419], ["O", 0.8579, 0.2727, 0.485], ["B", 0.6009, 0.5862, 0.6533], ["Mg", 0.9197, 0.2642, 0.3151], ["O", 0.206, 0.4742, 0.7624], ["O", 0.5378, 0.4903, 0.6407], ["Mg", 0.3731, 0.9085, 0.8242], ["Mg", 0.6244, 0.4614, 0.4993], ["Mg", 0.8774, 0.4604, 0.4446], ["O", 0.7849, 0.4254, 0.5915], ["O", 0.9712, 0.3252, 0.7277], ["O", 0.9538, 0.1952, 0.9587], ["O", 0.7572, 0.6238, 0.2802], ["Mg", 0.6362, 0.0549, 0.9876], ["Mg", 0.9157, 0.5873, 0.2414], ["B", 0.0716, 0.1819, 0.97], ["O", 0.3818, 0.5307, 0.1514], ["Mg", 0.2936, 0.8193, 0.0427], ["O", 0.3758, 0.8751, 0.1817], ["Mg", 0.5285, 0.3378, 0.7073], ["O", 0.261, 0.9573, 0.9462], ["O", 0.4124, 0.9177, 0.4203], ["B", 0.6365, 0.2924, 0.9057], ["Mg", 0.9397, 0.018, 0.4868], ["O", 0.0421, 0.4763, 0.9611], ["Mg", 0.4085, 0.7604, 0.3143], ["Mg", 0.5414, 0.8886, 0.1727], ["Mg", 0.1024, 0.5724, 0.0992], ["O", 0.3684, 0.5428, 0.856], ["O", 0.1015, 0.1095, 0.0602], ["O", 0.9838, 0.9925, 0.811], ["Mg", 0.1869, 0.1707, 0.449], ["Mg", 0.4368, 0.6885, 0.7801], ["Mg", 0.8268, 0.401, 0.7569], ["O", 0.3626, 0.1689, 0.1319], ["B", 0.7221, 0.9083, 0.4824], ["Mg", 0.8364, 0.913, 0.8651], ["B", 0.7052, 0.5144, 0.2812], ["O", 0.6592, 0.2755, 0.5479], ["B", 0.4646, 0.1006, 0.6831], ["O", 0.7886, 0.8146, 0.4993], ["O", 0.9867, 0.8862, 0.3804], ["Mg", 0.0044, 0.7394, 0.986], ["O", 0.4167, 0.759, 0.9372], ["B", 0.9833, 0.9937, 0.6917], ["O", 0.6046, 0.0422, 0.1619], ["O", 0.8065, 0.9021, 0.201], ["Mg", 0.2655, 0.1171, 0.0086], ["O", 0.4625, 0.1954, 0.6111], ["O", 0.0366, 0.6953, 0.2182], ["B", 0.522, 0.9627, 0.4321], ["B", 0.3191, 0.452, 0.7987], ["O", 0.8633, 0.1368, 0.2344], ["Mg", 0.431, 0.5977, 0.0052], ["B", 0.5932, 0.9327, 0.7621], ["O", 0.0641, 0.2628, 0.3999], ["N", 0.6049, 0.2198, 0.9846], ["O", 0.9226, 0.5964, 0.0602], ["Mg", 0.4884, 0.4416, 0.2463], ["O", 0.6181, 0.6386, 0.7581], ["N", 0.3123, 0.155, 0.3403], ["O", 0.3212, 0.5047, 0.5236], ["O", 0.1843, 0.2506, 0.6026], ["Mg", 0.6481, 0.1082, 0.5492], ["Mg", 0.9689, 0.8486, 0.2113], ["O", 0.9447, 0.4297, 0.2874], ["O", 0.3717, 0.0681, 0.7437], ["O", 0.5608, 0.9516, 0.8811], ["O", 0.8734, 0.7541, 0.8725], ["O", 0.4655, 0.2771, 0.2673], ["Mg", 0.9805, 0.1737, 0.7945], ["Mg", 0.3128, 0.9864, 0.2934], ["O", 0.4865, 0.4943, 0.4041], ["O", 0.6725, 0.8268, 0.0684], ["Mg", 0.0972, 0.9705, 0.9484], ["Mg", 0.2071, 0.4147, 0.5981], ["Mg", 0.2686, 0.2073, 0.7428], ["Mg", 0.5849, 0.7849, 0.9317], ["O", 0.5704, 0.044, 0.6886], ["O", 0.6495, 0.6348, 0.5571], ["Mg", 0.2714, 0.6576, 0.5683], ["Mg", 0.6502, 0.6631, 0.147], ["Mg", 0.2062, 0.646, 0.8421], ["O", 0.1794, 0.8889, 0.3204], ["O", 0.888, 0.6992, 0.6758], ["O", 0.2854, 0.6526, 0.2832], ["Mg", 0.4504, 0.82, 0.5675], ["O", 0.5649, 0.7499, 0.2661], ["Mg", 0.4493, 0.2042, 0.4345], ["O", 0.6338, 0.4933, 0.1932], ["Mg", 0.127, 0.7919, 0.6666], ["Mg", 0.0117, 0.2687, 0.5688], ["O", 0.1923, 0.4862, 0.2172], ["B", 0.0957, 0.9359, 0.3854], ["B", 0.7586, 0.9027, 0.0953], ["O", 0.0532, 0.7117, 0.7988], ["N", 0.2931, 0.7565, 0.7068], ["Mg", 0.7295, 0.7543, 0.6619], ["O", 0.5133, 0.8439, 0.7206], ["N", 0.1147, 0.6924, 0.5143], ["B", 0.4104, 0.5547, 0.4671], ["O", 0.0764, 0.4767, 0.5034], ["B", 0.3671, 0.2021, 0.2456], ["N", 0.1534, 0.2101, 0.8821], ["B", 0.7677, 0.3183, 0.5436], ["Mg", 0.1439, 0.7243, 0.3379], ["O", 0.9578, 0.0973, 0.6409], ["O", 0.4161, 0.6759, 0.4763], ["N", 0.603, 0.8844, 0.4787], ["O", 0.5517, 0.0744, 0.4115], ["O", 0.5949, 0.624, 0.9937], ["O", 0.7701, 0.0165, 0.4632], ["Mg", 0.6794, 0.5309, 0.89]]}, "structure_after_r2scan": {"lattice_angstrom": [[11.981, -0.081, 0.021], [-0.081, 11.886, -0.063], [0.021, -0.063, 11.297]], "sites_fractional": [["B", 0.9504, 0.7224, 0.7797], ["O", 0.8456, 0.5085, 0.8819], ["O", 0.0855, 0.0618, 0.4412], ["B", 0.283, 0.5655, 0.2151], ["N", 0.6661, 0.3663, 0.819], ["O", 0.1728, 0.6906, 0.0051], ["O", 0.3657, 0.3502, 0.7836], ["O", 0.0284, 0.9038, 0.6299], ["Mg", 0.0989, 0.4304, 0.3388], ["Mg", 0.9433, 0.7852, 0.5205], ["O", 0.7297, 0.4401, 0.3593], ["Mg", 0.7339, 0.0436, 0.2774], ["B", 0.0455, 0.6092, 0.487], ["Mg", 0.0897, 0.3657, 0.8353], ["O", 0.9975, 0.9092, 0.0707], ["O", 0.7919, 0.9822, 0.015], ["Mg", 0.6577, 0.7184, 0.4], ["B", 0.931, 0.5208, 0.9608], ["O", 0.7015, 0.8881, 0.7698], ["Mg", 0.935, 0.0722, 0.0993], ["Mg", 0.5374, 0.1878, 0.1325], ["O", 0.9374, 0.6264, 0.4424], ["O", 0.8646, 0.2399, 0.4796], ["B", 0.6025, 0.5792, 0.6455], ["Mg", 0.9302, 0.2727, 0.308], ["O", 0.2076, 0.4693, 0.763], ["O", 0.5434, 0.4812, 0.638], ["Mg", 0.381, 0.9135, 0.8376], ["Mg", 0.6298, 0.4413, 0.4931], ["Mg", 0.8756, 0.4763, 0.4438], ["O", 0.7956, 0.4035, 0.5784], ["O", 0.9689, 0.3148, 0.7293], ["O", 0.9607, 0.1911, 0.972], ["O", 0.7541, 0.6211, 0.2736], ["Mg", 0.6461, 0.0541, 0.987], ["Mg", 0.9143, 0.5969, 0.2409], ["B", 0.0769, 0.1792, 0.9774], ["O", 0.3797, 0.5334, 0.1566], ["Mg", 0.2913, 0.8154, 0.0477], ["O", 0.3748, 0.8769, 0.1876], ["Mg", 0.5208, 0.3417, 0.7228], ["O", 0.257, 0.9515, 0.9496], ["O", 0.4053, 0.9045, 0.4322], ["B", 0.6472, 0.2921, 0.9064], ["Mg", 0.9153, 0.0647, 0.4475], ["O", 0.0343, 0.4703, 0.9485], ["Mg", 0.4101, 0.7575, 0.3153], ["Mg", 0.5374, 0.8884, 0.1678], ["Mg", 0.1007, 0.5575, 0.0827], ["O", 0.3656, 0.5432, 0.8593], ["O", 0.1093, 0.1084, 0.0689], ["O", 0.9823, 0.9945, 0.8147], ["Mg", 0.1885, 0.1855, 0.4375], ["Mg", 0.4318, 0.6853, 0.7822], ["Mg", 0.8301, 0.3946, 0.7526], ["O", 0.3709, 0.1673, 0.1251], ["B", 0.7125, 0.9044, 0.4812], ["Mg", 0.8419, 0.9052, 0.8657], ["B", 0.7042, 0.5116, 0.2717], ["O", 0.6666, 0.2645, 0.5172], ["B", 0.4722, 0.1023, 0.696], ["O", 0.7818, 0.8154, 0.4965], ["O", 0.9764, 0.9068, 0.3907], ["Mg", 0.008, 0.7463, 0.0289], ["O", 0.4174, 0.7588, 0.9449], ["B", 0.9905, 0.9934, 0.6883], ["O", 0.6067, 0.0408, 0.164], ["O", 0.7938, 0.8986, 0.2091], ["Mg", 0.2653, 0.113, 0.0093], ["O", 0.4782, 0.1979, 0.6251], ["O", 0.0231, 0.7165, 0.2126], ["B", 0.5134, 0.9511, 0.4432], ["B", 0.317, 0.4509, 0.8032], ["O", 0.8794, 0.1218, 0.259], ["Mg", 0.4343, 0.6009, 0.0087], ["B", 0.5869, 0.9316, 0.7721], ["O", 0.0713, 0.284, 0.3978], ["N", 0.6208, 0.2174, 0.9867], ["O", 0.9278, 0.5902, 0.0602], ["Mg", 0.486, 0.4364, 0.2412], ["O", 0.6119, 0.6399, 0.7508], ["N", 0.3192, 0.1524, 0.3415], ["O", 0.3177, 0.496, 0.5127], ["O", 0.1861, 0.2534, 0.6038], ["Mg", 0.6421, 0.1049, 0.5516], ["Mg", 0.9513, 0.8619, 0.2283], ["O", 0.9459, 0.4395, 0.2849], ["O", 0.3776, 0.0729, 0.7543], ["O", 0.5507, 0.9549, 0.8941], ["O", 0.9108, 0.7624, 0.8873], ["O", 0.471, 0.2726, 0.2681], ["Mg", 0.9738, 0.1669, 0.8008], ["Mg", 0.3119, 0.9828, 0.3062], ["O", 0.4899, 0.4807, 0.4056], ["O", 0.6733, 0.8249, 0.0618], ["Mg", 0.0959, 0.9674, 0.951], ["Mg", 0.198, 0.4163, 0.5913], ["Mg", 0.2697, 0.2077, 0.746], ["Mg", 0.5863, 0.7847, 0.9206], ["O", 0.5729, 0.0409, 0.6989], ["O", 0.659, 0.619, 0.5478], ["Mg", 0.2667, 0.6491, 0.5495], ["Mg", 0.6488, 0.6645, 0.1425], ["Mg", 0.202, 0.6437, 0.8345], ["O", 0.1688, 0.9072, 0.3345], ["O", 0.8826, 0.7217, 0.6826], ["O", 0.278, 0.6665, 0.2734], ["Mg", 0.4361, 0.8091, 0.5773], ["O", 0.5612, 0.7481, 0.2597], ["Mg", 0.4541, 0.2019, 0.4393], ["O", 0.6276, 0.4933, 0.1858], ["Mg", 0.1413, 0.7932, 0.6566], ["Mg", 0.0149, 0.2526, 0.5709], ["O", 0.189, 0.4966, 0.2122], ["B", 0.0827, 0.9587, 0.3918], ["B", 0.7549, 0.9005, 0.0961], ["O", 0.0615, 0.696, 0.7711], ["N", 0.299, 0.7449, 0.6954], ["Mg", 0.7252, 0.7526, 0.6578], ["O", 0.5073, 0.845, 0.7295], ["N", 0.1164, 0.7044, 0.4999], ["B", 0.4135, 0.5429, 0.465], ["O", 0.074, 0.4957, 0.5051], ["B", 0.3735, 0.1985, 0.2439], ["N", 0.1535, 0.2079, 0.8838], ["B", 0.776, 0.2982, 0.5253], ["Mg", 0.1412, 0.7442, 0.3259], ["O", 0.9536, 0.0914, 0.6377], ["O", 0.4208, 0.6621, 0.4726], ["N", 0.5964, 0.8749, 0.4827], ["O", 0.5356, 0.0628, 0.4253], ["O", 0.5937, 0.6252, 0.9862], ["O", 0.7543, 0.0133, 0.4594], ["Mg", 0.6802, 0.5317, 0.8845]]}, "run_times": ["r²SCAN and HSE06 on the channel's crystal in our DFT code (4 atoms): 11 s on 16 vCPUs (Intel Xeon).", "melt, quench and vibrations of the glass with PET-MAD, 6 runs (134 atoms): 1,848 to 1,910 s each on 4 vCPUs (AMD EPYC).", "r²SCAN relaxation of the glass in our DFT code, 6 runs (134 atoms): 339 to 821 s each on 16 vCPUs (Intel Xeon).", "levels of the glass in our DFT code, once with HSE06 and twice with dielectric-dependent PBE0, 6 runs (134 atoms): 324 to 904 s each on 16 vCPUs (AMD EPYC, Intel Xeon).", "melt and quench of the insulator on the channel with PET-MAD, 10 runs (317 atoms): 910 to 1,846 s each on 16 vCPUs (AMD EPYC, Intel Xeon).", "r²SCAN relaxation of the stack in our DFT code, 10 runs (407 atoms): 368 to 1,564 s each on 16 vCPUs (Intel Xeon)."]}